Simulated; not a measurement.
{"title": "On fluorinated bixbyite In₂O₃(111), with 3.4 F per nm², one In atom takes 1 NMe₂ in exchange for the surface's halide", "sort": "ligand exchange", "process": "A model of a step in thermal atomic layer etching. Materials and reagents are varied systematically, so this pair needn't be a known or workable etch.", "surface": "fluorinated bixbyite In₂O₃(111), with 3.4 F per nm². The reacting atom is one of the top In atoms, chosen for its bonds to F. It starts with 3 O and 3 F as neighbours, of which no F is terminal.", "notation": "Each energy is that of its equation's right side less the left, so it's negative where energy is released. What isn't in square brackets is a gas. NMe₂ is dimethylamide.", "series": [{"series": "On fluorides and fluorinated surfaces, a metal atom takes 1 NMe₂ in exchange for the surface's halide", "what_changes": "the surface", "here": "fluorinated bixbyite In₂O₃(111), with 3.4 F per nm²"}, {"series": "On fluorinated bixbyite In₂O₃(111), with 3.4 F per nm², one In atom takes 1 of an anionic ligand in exchange for the surface's halide", "what_changes": "the ligand", "here": "NMe₂"}, {"series": "On fluorinated bixbyite In₂O₃(111), with 3.4 F per nm², one In atom takes one NMe₂ after another", "what_changes": "their number", "here": 1}], "method": {"slab": "The slab was cut from the bulk crystal, with 3 trilayers, of which the lowest is held. Some of the top layer's O were each exchanged for two F, at places that were sought with the learned potential PET-MAD and ranked in r²SCAN+rVV10. Its back has the same ending, which is held too. For this record DFT relaxed all but the 43 held atoms of the slab's 126 (In₄₈O₆₆F₁₂), in a periodic cell of 14.32 by 14.32 Å at 120° (1.78 nm²) that is 27.5 Å high.", "dft": "Plane-wave PAW DFT in our DFT code, with a cutoff of 570 eV (around which the plane waves fade out), a 2×2 mesh of k-points shifted from Γ by 0.5 and 0.5 of a step, Gaussian smearing of 0.02 eV and a dipole correction. Each gas is one molecule in a box, at the same cutoff. Structures were converged on r²SCAN+rVV10's own forces, to 0.03 eV/Å unless a doubt says otherwise, by our optimiser, in which a learned potential only chooses the next point. Each energy is then a single point with a search for lower electronic states, magnetic ones included. The values in HSE06-D3(BJ), rev-vdW-DF2, RPBE and ωB97M-V are such single points on r²SCAN+rVV10's structures, and not those methods' own minima or saddles. RPBE has no dispersion term, so can put a state that dispersion binds, as it does a large adsorbed molecule, far too high.", "search": "Each changed surface was searched with the potential PET-MAD-S 1.6, learned from r²SCAN without spin, with D3(BJ) added, in 144 to 576 relaxations from random starts, short hot dynamics, ligands placed anew and hops of anions. Only forms in which every ligand is whole and bonded to the reacting atom, and no other metal atom has moved by over 1.6 Å, were counted. Those counts include a deeper search, from new starts and with more moves of anions, for the surface without its In atom and 3 F. The vacancy was also searched without the limit on moves, which gained 0.1 eV at most. Molecules' shapes and spins were searched with the learned potential OrbMol-v2. DFT relaxed the lowest one or few of each, and its own lowest is given. A lower form may exist."}, "known_errors": ["This sort missed our check against the temperatures at which chlorosilanes and TiCl₄ begin to etch fluoride powders, which tests only an order. Over 17 cases, the energy of an atom's whole removal from one flat face in r²SCAN+rVV10 put 28 of 38 like pairs (74%) in the measured order, where the mark was 75% and chance gives 50%. Those cases rest on seven slabs, and no other ligand or sort of surface was tested.", "A search with twice the effort and another seed led DFT to a form of one of the changed surfaces over 0.1 eV lower in 11 of 46 repeated cases (by up to 1.33 eV). Those repeats were made without any deeper search. On halides, slabs with 1.5 to 2.1 times the atoms changed 12 cases' energies by 0.076 eV on average (2.1% of their mean size), and by at most 0.22. VASP, on the same structures and where it found the same total moments, changed 26 cases' energies by 0.035 eV on average (1.3% of their mean size), and by at most 0.18. A finer k-mesh changed 24 cases' energies by 0.007 eV on average (0.2% of their mean size), and by at most 0.08.", "With two or more ligands on the atom, one search alone can miss a far lower form. ", "Molecules and crystals passed our check of the changes between like cases, against measured or tabulated enthalpies, which include the vibrations that these energies lack. r²SCAN+rVV10's mean errors, with their shares of the enthalpies' mean size, were 0.17 eV (5%) for 19 sublimations of halides, 0.10 eV (9%) for 13 gaseous dimers and adducts, 0.31 eV (33%) for 9 gas reactions that each exchange two to four F for Cl (half of it from InF₃ alone) and 0.33 eV (35%) for 4 reactions that form gaseous acetylacetonates. In the first two groups its values mostly lie above the enthalpies. On r²SCAN+rVV10's structures the four shares were 4, 8, 50 and 52% in HSE06-D3(BJ); 11, 10, 39 and 46% in rev-vdW-DF2; 43, 42, 41 and 53% in RPBE; 4, 5, 35 and 24% in ωB97M-V.", "Energies are electronic ones, extrapolated to no smearing, with no zero-point, thermal or entropy terms and no spin–orbit coupling. They hold for this slab and coverage, and the slab's size wasn't varied for this case.", "These are differences between minima. No barrier was calculated, nor any decomposition of the ligands, and each gas is the one written molecule, though some would condense or form larger ones."], "values": [{"quantity": "energy to take up the last ligand from its acid", "definition": "[the starting surface] + HNMe₂ → [the surface with 1 NMe₂ on its In atom and 1 F fewer] + HF", "eV": {"r²SCAN+rVV10": 0.8, "HSE06-D3(BJ)": 0.65, "rev-vdW-DF2": 0.71, "RPBE": 1.32, "ωB97M-V": 0.75}, "agreement": "The 4 methods with dispersion agree on the sign, and span 0.15 eV, or 19% of r²SCAN+rVV10's value. RPBE, without dispersion, has the same sign as r²SCAN+rVV10."}, {"quantity": "energy for the atom to leave with its ligands", "definition": "[the surface with 1 NMe₂ on its In atom and 1 F fewer] → [the surface without its In atom and 3 F] + InF₂(NMe₂)", "eV": {"r²SCAN+rVV10": 6.23, "HSE06-D3(BJ)": 5.84, "rev-vdW-DF2": 5.13, "RPBE": 3.0, "ωB97M-V": 6.3}, "agreement": "The 4 methods with dispersion agree on the sign, and span 1.17 eV, or 19% of r²SCAN+rVV10's value. RPBE, without dispersion, has the same sign as r²SCAN+rVV10."}, {"quantity": "energy for the atom to leave as its plain halide", "definition": "[the starting surface] → [the surface without its In atom and 3 F] + InF₃", "eV": {"r²SCAN+rVV10": 6.65, "HSE06-D3(BJ)": 6.17, "rev-vdW-DF2": 5.54, "RPBE": 3.88, "ωB97M-V": 6.68}, "agreement": "The 4 methods with dispersion agree on the sign, and span 1.14 eV, or 17% of r²SCAN+rVV10's value. RPBE, without dispersion, has the same sign as r²SCAN+rVV10."}, {"quantity": "energy of the whole removal from this site", "definition": "[the starting surface] + HNMe₂ → [the surface without its In atom and 3 F] + InF₂(NMe₂) + HF", "eV": {"r²SCAN+rVV10": 7.03, "HSE06-D3(BJ)": 6.49, "rev-vdW-DF2": 5.84, "RPBE": 4.32, "ωB97M-V": 7.05}, "agreement": "The 4 methods with dispersion agree on the sign, and span 1.21 eV, or 17% of r²SCAN+rVV10's value. RPBE, without dispersion, has the same sign as r²SCAN+rVV10."}, {"quantity": "dimerisation energy of the product", "definition": "2 InF₂(NMe₂) → (InF₂(NMe₂))₂", "eV": {"r²SCAN+rVV10": -2.72, "HSE06-D3(BJ)": -2.56, "rev-vdW-DF2": -2.37, "RPBE": -1.78, "ωB97M-V": -2.68}, "agreement": "The 4 methods with dispersion agree on the sign, and span 0.35 eV, or 13% of r²SCAN+rVV10's value. RPBE, without dispersion, has the same sign as r²SCAN+rVV10."}, {"quantity": "energy to take up the last ligand from another reagent", "definition": "[the starting surface] + Ga(NMe₂)₃ → [the surface with 1 NMe₂ on its In atom and 1 F fewer] + GaF(NMe₂)₂", "eV": {"r²SCAN+rVV10": 0.06, "HSE06-D3(BJ)": -0.04, "rev-vdW-DF2": 0.02, "RPBE": 0.41, "ωB97M-V": 0.05}, "agreement": "The 4 methods with dispersion disagree on the sign, and span 0.10 eV. RPBE, without dispersion, has the same sign as r²SCAN+rVV10."}, {"quantity": "energy of the whole removal from this site by that reagent", "definition": "[the starting surface] + Ga(NMe₂)₃ → [the surface without its In atom and 3 F] + InF₂(NMe₂) + GaF(NMe₂)₂", "eV": {"r²SCAN+rVV10": 6.29, "HSE06-D3(BJ)": 5.81, "rev-vdW-DF2": 5.15, "RPBE": 3.41, "ωB97M-V": 6.35}, "agreement": "The 4 methods with dispersion agree on the sign, and span 1.20 eV, or 19% of r²SCAN+rVV10's value. RPBE, without dispersion, has the same sign as r²SCAN+rVV10."}], "states": {"about": "All of these are r²SCAN+rVV10's, unless a key names another method. An atom's number is its place in the cell, and a bonded neighbour is any atom within about 1.3 times the sum of the covalent radii. A slab's gap and edges are those of the whole thin slab at its k-points, surface states and underside included, so they aren't the material's own. Those points omit Γ, so they can overstate even the slab's gap, and serve only to compare states. Where a molecule has no bound empty level, its LUMO is a state of its box. The dipole is the whole cell's, and is positive where its positive end is on top. Numbers differ from state to state. Positions are those of the reacting atom, its ligands and their bonded neighbours, or of the atoms around a vacancy, with the vacuum along +z.", "each": [{"state": "the starting surface", "formula": "In₄₈O₆₆F₁₂", "bonded_neighbours_Å": {"In102": "O85 2.11, O86 2.11, O84 2.11, F122 2.22, F123 2.22, F121 2.22"}, "bonds_that_tie_it_to_the_surface_Å": {"In102": [2.11, 2.11, 2.11, 2.22, 2.22, 2.22]}, "bader_charges_e": {"In102": 2.03}, "gap_eV": {"r²SCAN+rVV10": 1.99, "HSE06-D3(BJ)": 2.96}, "band_edges_from_the_vacuum_eV": {"r²SCAN+rVV10": {"highest_filled": -7.25, "lowest_empty": -5.26}, "HSE06-D3(BJ)": {"highest_filled": -7.94, "lowest_empty": -4.98}}, "dipole_e_Å": 0.04, "positions_Å": "O84 15.99 0.97 12.30; O85 14.33 -1.93 12.30; O86 12.65 0.96 12.30; In102 14.32 0.00 13.16; F121 14.38 1.89 14.32; F122 12.66 -0.89 14.32; F123 15.92 -0.99 14.32"}, {"state": "the surface with 1 NMe₂ on its In atom and 1 F fewer", "formula": "In₄₈C₂H₆NO₆₆F₁₁", "other_starts_relaxed_by_dft_lie_higher_by_eV": [0.0, 0.41], "bonded_neighbours_Å": {"In102": "O85 2.13, O86 2.14, O84 2.16, N126 2.27, F121 2.27, F122 2.29"}, "bonds_that_tie_it_to_the_surface_Å": {"In102": [2.13, 2.14, 2.16, 2.27, 2.29]}, "ligands'_bonds_to_metal_atoms_Å": ["NMe₂: N126–In102 2.27, N126–In110 2.27"], "rise_from_its_starting_place_Å": 0.18, "bader_charges_e": {"In102": 1.94, "N126": -1.17, "sum over the ligands": -0.45}, "gap_eV": {"r²SCAN+rVV10": 1.75, "HSE06-D3(BJ)": 2.65}, "band_edges_from_the_vacuum_eV": {"r²SCAN+rVV10": {"highest_filled": -6.61, "lowest_empty": -4.86}, "HSE06-D3(BJ)": {"highest_filled": -7.23, "lowest_empty": -4.59}}, "dipole_e_Å": 0.41, "positions_Å": "O84 16.02 0.89 12.37; O85 14.28 -1.93 12.29; O86 12.73 0.94 12.36; In102 14.35 -0.08 13.34; In110 15.87 -3.08 13.54; F121 14.45 1.94 14.39; F122 12.48 -0.92 14.36; N126 15.42 -1.33 14.91; C127 14.57 -1.87 16.00; C128 16.55 -0.67 15.59; H129 13.78 -2.51 15.62; H130 14.12 -1.06 16.58; H131 15.19 -2.47 16.67; H132 17.00 0.14 15.01; H133 17.33 -1.39 15.86; H134 16.21 -0.18 16.50"}, {"state": "HNMe₂", "formula": "C₂H₇N", "bonded_neighbours_Å": {"H1": "N2 1.01"}, "bader_charges_e": {"H1": 0.34, "N2": -1.03}}, {"state": "HF", "formula": "HF", "bonded_neighbours_Å": {"H1": "F2 0.92"}, "bader_charges_e": {"H1": 0.72, "F2": -0.72}}, {"state": "the surface without its In atom and 3 F", "formula": "In₄₇O₆₆F₉", "other_starts_relaxed_by_dft_lie_higher_by_eV": [0.38, 0.4, 0.47], "bonded_neighbours_Å": {"O86": "In110 2.06, In61 2.08, In100 2.13", "O85": "In109 2.06, In59 2.08, In101 2.13", "O84": "In108 2.06, In60 2.08, In99 2.13", "F120": "In110 2.12, In101 2.21", "F121": "In109 2.12, In99 2.21", "In110": "O86 2.06, O92 2.15, O89 2.15, O117 2.16, F120 2.12", "In109": "O85 2.06, O91 2.15, O88 2.15, O119 2.16, F121 2.12", "In108": "O84 2.06, O90 2.15, O87 2.15, O118 2.16, F122 2.12"}, "gap_eV": {"r²SCAN+rVV10": 1.71, "HSE06-D3(BJ)": 2.71}, "dipole_e_Å": 0.43, "positions_Å": "O84 16.06 0.93 12.23; O85 14.26 -1.97 12.23; O86 12.65 1.04 12.23; In108 16.14 2.71 13.27; In109 15.75 -2.93 13.27; In110 11.07 0.22 13.27; F120 12.13 -1.15 14.48; F121 16.41 -1.32 14.48"}, {"state": "InF₂(NMe₂)", "formula": "InC₂H₆NF₂", "bonded_neighbours_Å": {"In1": "F2 1.94, F3 1.94, N4 2.00"}, "bader_charges_e": {"In1": 1.83, "F2": -0.71, "F3": -0.71, "N4": -1.18}, "homo_lumo_gap_eV": {"r²SCAN+rVV10": 2.93, "HSE06-D3(BJ)": 3.86}, "positions_Å": "In1 7.83 9.83 8.80; F2 6.80 10.88 7.53; F3 7.88 10.65 10.56; N4 8.45 7.96 8.44; C5 8.57 7.48 7.08; C6 9.39 7.32 9.35; H7 7.86 7.99 6.42; H8 8.35 6.41 7.05; H9 9.58 7.62 6.66; H10 9.27 7.71 10.36; H11 10.44 7.46 9.04; H12 9.19 6.24 9.38"}, {"state": "InF₃", "formula": "InF₃", "bonded_neighbours_Å": {"In1": "F4 1.92, F3 1.92, F2 1.92"}, "bader_charges_e": {"In1": 2.05, "F4": -0.68}}, {"state": "(InF₂(NMe₂))₂", "formula": "In₂C₄H₁₂N₂F₄", "bonded_neighbours_Å": {"In1": "F3 1.95, F2 1.95, N16 2.19, N4 2.19", "In13": "F15 1.95, F14 1.95, N4 2.19, N16 2.19"}, "bader_charges_e": {"In1": 1.88, "In13": 1.88, "F15": -0.73, "N16": -1.21}}, {"state": "Ga(NMe₂)₃", "formula": "GaC₆H₁₈N₃", "bonded_neighbours_Å": {"Ga1": "N11 1.81, N20 1.81, N2 1.81"}, "bader_charges_e": {"Ga1": 1.65, "N20": -1.27}}, {"state": "GaF(NMe₂)₂", "formula": "GaC₄H₁₂N₂F", "bonded_neighbours_Å": {"Ga1": "F2 1.76, N3 1.79, N12 1.79"}, "bader_charges_e": {"Ga1": 1.75, "F2": -0.75, "N12": -1.28}}]}, "run_times": ["r²SCAN+rVV10 relaxation in our DFT code, with the learned potential PET-MAD choosing the steps, 12 runs (122 to 134 atoms): 87 to 388 s each on 16 vCPUs (AMD EPYC, Intel Xeon).", "r²SCAN+rVV10 single point in our DFT code, with a search for lower electronic states, 12 runs (122 to 134 atoms): 194 to 855 s each on 16 vCPUs (AMD EPYC, Intel Xeon).", "search for low forms with the learned potential PET-MAD and D3(BJ), 5 runs (122 to 134 atoms): 928 to 3,901 s each on 16 vCPUs (AMD EPYC, Intel Xeon).", "search for low forms with the learned potential PET-MAD and D3(BJ) (126 atoms): 1,986 s on 32 vCPUs (AMD EPYC).", "rev-vdW-DF2 single point in our DFT code, with a search for lower electronic states, 4 runs (122 to 134 atoms): 163 to 235 s each on 16 vCPUs (AMD EPYC).", "RPBE single point in our DFT code, with a search for lower electronic states, 4 runs (122 to 134 atoms): 143 to 189 s each on 16 vCPUs (AMD EPYC).", "HSE06-D3(BJ) single point in our DFT code, with a search for lower electronic states, 3 runs (122 to 134 atoms): 30 to 37 s each on one H200.", "ωB97M-V single point in our DFT code, with a search for lower electronic states, 3 runs (122 to 134 atoms): 99 to 116 s each on one H200.", "search for a molecule's low forms with the learned potential OrbMol-v2, 7 runs (2 to 28 atoms): 16 to 174 s each on 8 vCPUs (AMD EPYC, Intel Xeon).", "r²SCAN+rVV10 relaxation of a molecule in our DFT code, with the learned potential OrbMol-v2 choosing the steps, 7 runs (2 to 28 atoms): 12 to 95 s each on 16 vCPUs (AMD EPYC).", "r²SCAN+rVV10 single point of a molecule in our DFT code, with a search for lower electronic states, 4 runs (2 to 12 atoms): 32 to 68 s each on 8 vCPUs (AMD EPYC).", "rev-vdW-DF2 single point of a molecule in our DFT code, with a search for lower electronic states, 4 runs (2 to 12 atoms): 18 to 31 s each on 8 vCPUs (AMD EPYC).", "RPBE single point of a molecule in our DFT code, with a search for lower electronic states, 4 runs (2 to 12 atoms): 9 to 18 s each on 8 vCPUs (AMD EPYC).", "HSE06-D3(BJ) single point of a molecule in our DFT code, with a search for lower electronic states, 3 runs (2 to 10 atoms): 19 to 29 s each on 8 vCPUs (AMD EPYC).", "ωB97M-V single point of a molecule in our DFT code, with a search for lower electronic states, 3 runs (2 to 10 atoms): 58 to 83 s each on 8 vCPUs (AMD EPYC).", "HSE06-D3(BJ) single point in our DFT code, with a search for lower electronic states (122 atoms): 34 s on one H100.", "ωB97M-V single point in our DFT code, with a search for lower electronic states (122 atoms): 114 s on one H100.", "HSE06-D3(BJ) single point of a molecule in our DFT code, with a search for lower electronic states, 4 runs (12 to 28 atoms): 10 to 15 s each on one H200.", "ωB97M-V single point of a molecule in our DFT code, with a search for lower electronic states, 4 runs (12 to 28 atoms): 17 to 29 s each on one H200.", "r²SCAN+rVV10 single point of a molecule in our DFT code, with a search for lower electronic states, 3 runs (20 to 28 atoms): 36 to 45 s each on 16 vCPUs (AMD EPYC).", "rev-vdW-DF2 single point of a molecule in our DFT code, with a search for lower electronic states, 3 runs (20 to 28 atoms): 24 to 28 s each on 16 vCPUs (AMD EPYC).", "RPBE single point of a molecule in our DFT code, with a search for lower electronic states, 3 runs (20 to 28 atoms): 15 to 31 s each on 16 vCPUs (AMD EPYC)."]}